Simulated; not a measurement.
{"fragment": "HfBr4", "formula": "HfBr4", "face": "HfSi(210)", "about": "Part of a network of reactions for the thermal atomic layer deposition of HfSi on itself. The slab was cut from the crystal at rev-vdW-DF2's lattice (a = 6.878, b = 3.778, c = 5.234 Å), and is 6.0 Å thick, with its lowest 42% of atoms held and Si outermost. In rev-vdW-DF2 it had the lowest surface energy of 39 endings of 9 low-index faces that aren't polar, each in its smallest cell, at chemical potentials midway between those of the film's equilibria with its two neighbouring solids. In rev-vdW-DF2's tests of this slab with Cl, CO and an adatom, a finer k-mesh than the energies' moved an energy of adsorption by up to 0.004 eV (0.2%), a wider cell (where the site was the same) by 0.009 eV (0.5%), and more held layers by 0.07 eV (4.1%), where the percentages are of those energies' mean size.", "method": "Plane-wave PAW DFT. rev-vdW-DF2 made the structures and vibrations, from starts that learned potentials proposed, and r²SCAN+rVV10, optB88-vdW and RPBE are single points on those structures. optB88-vdW is close kin to rev-vdW-DF2, so their agreement shows little, and RPBE has no dispersion, so it binds large fragments too weakly. A star marks what is adsorbed. Each fragment is alone in its cell on a clean face, where a film that grows is crowded and rough. Energies are electronic, with no zero-point energy unless they say so. The slab is Hf24Si24, with its lowest 20 atoms held, in a cell of 1.07 nm² by 22.5 Å, with a dipole correction. Its k-mesh is 2×2 shifted for structures and 3×3 for energies, which are extrapolated from a Gaussian smearing of 0.2 eV. Each energy had a search for lower electronic states. rev-vdW-DF2's also tested for a magnet, and the other methods have spin only where it found one. Free molecules and solids were relaxed in rev-vdW-DF2 too, in cells and meshes of their own, and each method has one cutoff for them and the slab. Atoms count as bonded within 1.22 times the sum of their covalent radii plus 0.1 Å, and hollows of different stacking aren't told apart. Wavenumbers are with the slab held still, so by the reduced mass the stretch of a bond to one of its atoms is too low, by up to about half where that atom is much the lighter.", "search": "The learned potential PET-MAD relaxed 112 starts, which were made by bringing the free molecule down onto the face, and as that could put its centre on the slab, 72 more that were docked. It then tried 96 changes to the lowest. Another learned potential relaxed 144 more starts. DFT relaxed 5 of the proposed structures.", "known_errors": ["Against 9 binding energies of H, O and small molecules on Ru, Rh and Ir, derived from measurements, the mean absolute error was 0.33 eV (29% of the mean size) in rev-vdW-DF2, 0.49 (43%) in r²SCAN+rVV10, 0.33 (29%) in optB88-vdW and 0.29 (25%) in RPBE. In rev-vdW-DF2, all of them were too strong. RPBE's error is mostly that of NH₃ and two alkanes, which it binds too weakly or not at all. In rev-vdW-DF2, 7 differences between them of over 0.2 eV (0.61 on average) were 25% off, and 100% had the right sign. So rev-vdW-DF2 missed our pass mark (0.2 eV and 25%, with differences under 50% off and 85% right in sign). Trends between faces are barely tested. No measured case had a halogen, a precursor or a large ligand, or was on Mo or a compound.", "In all 26 whole reactions that were checked against tabulated enthalpies (of metal halides, carbonyls and RuO₄), all four methods put the way from the gaseous precursor to the film too far uphill, by a mean 1.6 to 1.9 eV a molecule (47% to 57% of the mean size). Their spread doesn't show this error, and how it's shared among the steps is unknown.", "A random 75 early fragments were searched again, about three times as hard and from another seed. In rev-vdW-DF2 that found a state over 0.1 eV lower (3% of a mean formation energy) in 6 of them, by at most 0.8 eV. The larger ones among them had had about 50 to 65 starts on PET-MAD, where later ones have 112."], "first_starts_that_became_something_else_on_PET-MAD": {"HfBr3* + Br*": 3}, "adsorption_energy_eV": {"reaction": "HfBr4(g) → HfBr4*", "rev-vdW-DF2": -2.81, "r²SCAN+rVV10": -2.97, "optB88-vdW": -2.81, "RPBE": -1.13, "range": "1.84 eV, 76% of their mean size (0.16 eV without RPBE)", "signs": "agree"}, "formation_energy_eV": {"reaction": "Hf(solid) + 4 HBr(g) → HfBr4* + 2 H2(g)", "rev-vdW-DF2": -8.33, "r²SCAN+rVV10": -8.83, "optB88-vdW": -8.61, "RPBE": -6.63, "range": "2.20 eV, 27% of their mean size (0.50 eV without RPBE)", "signs": "agree"}, "desorption": {"about": "Whole, by detailed balance with an ideal gas, assuming that every collision sticks with no barrier, on 15 sites a nm². It may react sooner. The adsorbate's atoms vibrate harmonically on a rigid slab, with imaginary modes and those under 50 cm⁻¹ raised to that, which understates the entropy of what is loosely bound.", "°C": [200, 300, 400], "rev-vdW-DF2_zero_point_change_on_adsorbing_eV": 0.02, "free_energy_of_adsorption_at_10_Pa_eV": {"rev-vdW-DF2": [-1.39, -1.11, -0.83], "r²SCAN+rVV10": [-1.55, -1.27, -0.99], "optB88-vdW": [-1.39, -1.11, -0.84], "RPBE": [0.29, 0.57, 0.85]}, "log10_rate_constant_per_s": {"rev-vdW-DF2": [-11.3, -6.2, -2.8], "r²SCAN+rVV10": [-13.0, -7.7, -4.0], "optB88-vdW": [-11.3, -6.3, -2.8], "RPBE": [6.6, 8.5, 9.8], "range": [19.6, 16.2, 13.8], "range_without_RPBE": [1.7, 1.5, 1.2]}}, "in_rev-vdW-DF2": {"bonded": "Hf to 3 Hf and 2 Si; Br to 1 Hf (×3)", "bonds_to_the_slab_Å": {"Hf1–Si(s)": [2.67, 2.94], "Hf1–Hf(s)": [3.32, 3.47, 3.57], "Br3–Hf(s)": [2.67], "Br4–Hf(s)": [2.88], "Br5–Hf(s)": [2.69]}, "own_bonds_Å": {"Hf1–Br2": 2.53, "Hf1–Br3": 2.71, "Hf1–Br4": 2.66, "Hf1–Br5": 2.69}, "bader_charge_e": -0.59, "bader_charges_e": {"Hf1": 1.78, "Br2": -0.57, "Br3": -0.6, "Br4": -0.62, "Br5": -0.59}, "work_function_eV": {"clean": 4.4, "with_it": 5.01}, "d_band_centre_of_the_bonded_atoms_when_clean_eV": 1.4, "largest_move_of_a_slab_atom_Å": 0.17, "wavenumbers_cm-1": "28 37 44 56 77 81 98 108 113 128 135 157 175 181 222", "poses_and_their_eV_above_it_on_the_structures_mesh": [["Hf to 3 Hf and 2 Si; Br to 1 Hf (×3)", 0.0], ["Hf to 3 Hf and 2 Si; Br to 1 Hf (×3)", 0.02], ["Hf to 4 Hf and 2 Si; Br to 1 Hf (×4)", 0.06], ["Hf to 3 Hf and 1 Si; Br to 1 Hf (×3)", 0.12], ["Hf to 2 Hf and 2 Si; Br to 1 Hf (×4)", 0.13]], "structure_Å": "Hf1 0.00 0.00 1.78; Br2 -1.76 -0.96 3.31; Br3 1.45 -2.22 2.35; Br4 2.40 1.09 2.16; Br5 -0.81 2.50 2.37; Si(s) -0.03 -0.23 -0.87; Hf(s) 2.32 1.06 -0.72; Hf(s) 1.66 -2.21 -0.31; Hf(s) -0.71 2.47 -0.32; Si(s) -2.32 0.21 -0.02"}, "run_times": ["a search for a fragment's poses with the learned potential PET-MAD (53 atoms): 416 s on 16 vCPUs (Intel Xeon).", "relaxations with a learned potential, and not DFT (53 atoms): 34 s on one shared H100.", "rev-vdW-DF2 relaxation of a slab, 6 runs (48 to 53 atoms): 60 to 335 s each on 16 vCPUs (AMD EPYC, Intel Xeon).", "rev-vdW-DF2 single point on a slab, with a search for lower electronic states, 4 runs (48 to 53 atoms): 25 to 248 s each on 16 vCPUs (AMD EPYC, Intel Xeon).", "r²SCAN+rVV10 single point on a slab, with a search for lower electronic states, 2 runs (48 to 53 atoms): 90 to 115 s each on 16 vCPUs (AMD EPYC).", "optB88-vdW single point on a slab, with a search for lower electronic states, 2 runs (48 to 53 atoms): 50 to 62 s each on 16 vCPUs (AMD EPYC).", "RPBE single point on a slab, with a search for lower electronic states, 2 runs (48 to 53 atoms): 24 to 61 s each on 16 vCPUs (AMD EPYC, Intel Xeon).", "rev-vdW-DF2 force constants of an adsorbate by finite differences in the DFT code (53 atoms): 474 s on 16 vCPUs (Intel Xeon)."]}